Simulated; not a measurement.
{"formula": "CdTe", "space_group": "F-43m", "property": "a dopant's or impurity's charge states, levels and formation energy", "of": {"defect": "Bi on Te's site"}, "series": ["Guests on Te's site in CdTe (F-43m)", "Bi on Te's site in different crystals"], "results": {"r²SCAN+rVV10": {"method": {"name": "r²SCAN+rVV10 supercell at one k-point, searched from several starting structures in PBEsol, corrected for its size, and set against HSE06's band edges, with the energies of the states that are stable or nearly so from a larger supercell of 128 atoms at four k-points", "program": "VASP 6.6.1 for the supercells and the alignment of the band edges, and our DFT code for the host's permittivities, gap in HSE06 and competing phases, with our own scripts for the search, the relaxations and the size correction", "known_error": "As it's run here, 23 levels of single acceptors were 0.20 eV from measured ones on average, or 48% of their mean depth, and mostly too deep. It gave no value for 1 more, which may be the harder ones. The tests of the method as it's run here weren't blind: the calculation, and our rules for which values count, were refined after results on those cases had been seen, though nothing was fitted to them. With earlier builds and no larger supercell, a blind test missed our pass mark on 15 acceptors, whose depths were 0.20 eV from measured ones on average (75% of the mean depth), and mostly too large. Localised holes have come out as much as 0.8 eV too deep, which for Zn in Ga₂O₃ was 108% of the measured depth. Formation energies were checked only for 8 interstitial 3d metals in Si, and were 0.43 eV (16%) from measured ones on average, and mostly too low.", "formation_energies": "They are VASP's, all lowered by 0.01 eV, which is our DFT code's difference from it on single points at a charge of −1, each with its own elements. That is because VASP's PAW files here are lighter."}, "values": {"host_band_gap_in_HSE06_eV": 1.57, "stable_charges": [1, 0, -1], "transition_levels": [{"charges": "+1/0", "above_valence_band_eV": null, "below_conduction_band_eV": null}, {"charges": "0/-1", "rests_on": "the carrier's orbital in the distorted cell without it, which avoids self-interaction", "above_valence_band_eV": 0.7, "below_conduction_band_eV": 0.87, "kind": "hole localised at the defect"}], "formation_energy_with_fermi_level_at_valence_band_top_eV": {"+1": 0.94, "0": 1.09, "-1": 1.8}, "formation_energy_with_fermi_level_in_mid_gap_eV": 1.01, "growth_for_these_energies": {"favours_the_defect": "most", "chemical_potentials_from_elements_at_0_K_eV": {"Bi": 0.0, "Te": -1.03}, "in_equilibrium_with": ["elemental Bi", "elemental Cd"]}, "unpaired_electrons": {"+1": null, "0": 1, "-1": 0}}, "bader_charges": {"method": "Bader's partition of r²SCAN+rVV10's density in our DFT code, on VASP's structures and spins, in units of e. They are usually much smaller than formal charges.", "by_the_cell's_charge": {"+1": {"guest": -0.16, "atom_that_it_replaces": -0.61, "nearest_neighbours": [{"element": "Cd", "count": 4, "mean_charge": 0.52, "in_the_perfect_crystal": 0.61}]}, "−1": {"guest": -0.46, "atom_that_it_replaces": -0.61, "nearest_neighbours": [{"element": "Cd", "count": 4, "mean_charge": 0.49, "in_the_perfect_crystal": 0.61}]}}}, "second_code": {"method": "Our DFT code repeated the stable states in r²SCAN+rVV10 as single points on VASP's structures and spins, with its own PAW files and its own energies of the elements. It then searched each for a lower electronic state, with the spin free and the atoms held. The structures, the band edges, any change in a larger supercell and any hydrogen-like estimate are taken from the first calculation, so those aren't checked. For a localised carrier only the closed shell at its structure was repeated, since its energy is taken from that.", "levels_above_valence_band": {"(0/−1)": {"VASP_eV": 0.7, "dft_eV": 0.7, "difference_as_percent_of_the_gap": -0.5}}, "formation_energy_from_the_elements_in_mid_gap": {"VASP_eV": 2.05, "dft_eV": 2.04, "difference_as_percent": -0.6}, "search_by_charge": {"+1": "It found no state more than 0.05 eV lower.", "−1": "It found no state more than 0.05 eV lower."}}}, "HSE06": {"method": {"name": "HSE06 supercell at one k-point, with the atoms relaxed from where r²SCAN+rVV10 left them after a search in PBEsol, and corrected for its size, with r²SCAN+rVV10's changes of energy in a larger supercell of 128 atoms at four k-points", "program": "Our DFT code, after the semilocal runs in VASP 6.6.1, with our own scripts for the search, the relaxations and the size correction", "known_error": "As it's run here, 22 levels of single acceptors were 0.12 eV from measured ones on average, or 29% of their mean depth. It gave no value for 2 more, which may be the harder ones. The tests of the method as it's run here weren't blind: the calculation, and our rules for which values count, were refined after results on those cases had been seen, though nothing was fitted to them. It usually binds a localised hole less deeply than the study in r²SCAN does."}, "values": {"host_band_gap_eV": 1.57, "stable_charges": [1, 0, -1], "transition_levels": [{"charges": "+1/0", "above_valence_band_eV": 0.14, "below_conduction_band_eV": 1.44}, {"charges": "0/-1", "above_valence_band_eV": 0.6, "below_conduction_band_eV": 0.98}], "capture_of_a_carrier": {"charge_before": 0, "captures": "electron", "zero_phonon_line_eV": 0.98, "relaxation_energy_eV": 0.32, "mean_phonon_energy_meV": 15, "huang_rhys_factor": 21.6, "classical_barrier_to_nonradiative_capture_eV": 0.33, "emission_peak_if_radiative_eV": 0.66, "emission_width_at_300_K_eV": 0.31}}}, "DD-RSH-CAM": {"method": {"name": "DD-RSH-CAM supercell at one k-point, with the atoms relaxed from where r²SCAN+rVV10 left them after a search in PBEsol, and corrected for its size, with r²SCAN+rVV10's changes of energy in a larger supercell of 128 atoms at four k-points", "program": "Our DFT code, after the semilocal runs in VASP 6.6.1, with our own scripts for the search, the relaxations and the size correction", "known_error": "As it's run here, 20 levels of single acceptors were 0.53 eV from measured ones on average, or 122% of their mean depth, and mostly too deep. We count that as a miss. It gave no value for 4 more, which may be the harder ones. The tests of the method as it's run here weren't blind: the calculation, and our rules for which values count, were refined after results on those cases had been seen, though nothing was fitted to them. Localised holes have come out over 1 eV too deep, which for Li in MgO is over 150% of the measured depth."}, "values": {"host_band_gap_eV": 1.96, "stable_charges": [1, 0, -1], "transition_levels": [{"charges": "+1/0", "above_valence_band_eV": 0.31, "below_conduction_band_eV": 1.66}, {"charges": "0/-1", "above_valence_band_eV": 0.78, "below_conduction_band_eV": 1.18}], "capture_of_a_carrier": {"charge_before": 0, "captures": "electron", "zero_phonon_line_eV": 1.18, "relaxation_energy_eV": 0.34, "mean_phonon_energy_meV": 15, "huang_rhys_factor": 22.6, "classical_barrier_to_nonradiative_capture_eV": 0.52, "emission_peak_if_radiative_eV": 0.84, "emission_width_at_300_K_eV": 0.32}}}}, "formation_energy_from_the_elements_in_mid_gap": {"about": "The guest comes from its element at 0 K, and any atom that it replaces returns to its own, so no compound limits their chemical potentials. The Fermi level is in the middle of HSE06's gap, and each method has its own lowest charge there. The elements have r²SCAN's structures and magnetic orders in each method, but for weak moments and moves worth under 0.05 eV, and any change that r²SCAN found in a larger supercell is added in each. Unless it's noted otherwise, the r²SCAN and rev-vdW-DF2 values are VASP's, shifted by our DFT code's difference from it on single points in r²SCAN. The HSE06 value comes from the same code and supercells as its levels, with no dispersion forces. The rev-vdW-DF2 value comes from single points in VASP on r²SCAN's structures and spins, at each charge within 0.5 eV of the lowest in r²SCAN. HSE06's and rev-vdW-DF2's formation energies haven't been checked against measurements.", "r²SCAN+rVV10": {"program": "VASP, shifted towards our DFT code", "charge": -1, "energy_eV": 2.04}, "HSE06": {"program": "our DFT code", "charge": -1, "energy_eV": 2.11, "by_charge_with_fermi_level_at_valence_band_top_eV": {"+1": 2.16, "0": 2.3, "−1": 2.9}}, "rev-vdW-DF2": {"program": "VASP, shifted towards our DFT code", "charge": -1, "energy_eV": 1.82}, "agreement": {"on_the_sign": "they agree", "spread_eV": 0.29, "spread_as_percent_of_the_mean_size": 15}}, "explaining_quantities": {"about": "These are for the first supercell, and the charges that came out stable, except those whose energy is only an estimate. Each functional relaxes from the last one's structure, and stops once it's predicted to gain under 8 meV more (16 in r²SCAN, after its first step), so distances may be a few hundredths of an Å off its own minimum, or still the last one's. One k-point can split bonds that should be equal, by as much as 6% for a soft centre in a narrow gap, and so a splitting of that size doesn't show a real distortion. A guest's move off its site may be false too. Orbitals are Kohn–Sham ones at the supercell's one k-point, which misses the band edges, and count from that functional's own valence-band top with no correction for the cell's charge, so they aren't transition levels. The nearest atoms needn't all be bonded.", "host_band_edges_on_r²SCAN+rVV10's_structure_with_the_mean_potentials_aligned": {"r²SCAN+rVV10": {"valence_band_top_eV": 0.0, "conduction_band_bottom_eV": 1.17}, "HSE06": {"conduction_band_bottom_eV": 1.32}}, "host_static_permittivity_in_r²SCAN_principal_values": [10.4, 10.4, 10.4], "r²SCAN+rVV10": {"moments_and_shares": "within VASP's atomic spheres", "nearest_atoms_of_the_replaced_atom_Å": {"Cd": [2.81, 2.82, 2.83, 2.83]}, "by_charge": {"+1": {"is_settled": false, "no_atom_moved_in_this_functional": true, "nearest_atoms_Å": {"Cd": [2.85, 2.88, 2.97, 2.97]}, "guest_off_its_site_Å": 0.03, "largest_move_of_a_host_atom_Å": 0.12, "the_cell's_moment_μB": 2, "moment_on_the_guest_μB": 0.65, "highest_filled_orbital": {"eV": -0.04, "percent_on_the_guest": 9}, "lowest_empty_orbital": {"eV": 0.15, "percent_on_the_guest": 43}}, "0": {"nearest_atoms_Å": {"Cd": [2.8, 2.8, 2.88, 2.94]}, "guest_off_its_site_Å": 0.08, "largest_move_of_a_host_atom_Å": 0.14, "percent_of_the_trapped_carrier_on_the_guest": 47}, "-1": {"no_atom_moved_in_this_functional": true, "nearest_atoms_Å": {"Cd": [2.77, 2.77, 2.78, 2.78]}, "guest_off_its_site_Å": 0.02, "largest_move_of_a_host_atom_Å": 0.06, "the_cell's_moment_μB": 0, "highest_filled_orbital": {"eV": 0.37, "percent_on_the_guest": 37}, "lowest_empty_orbital": {"eV": 2.16, "percent_on_the_guest": 2}}}}, "HSE06": {"moments_and_shares": "Hirshfeld's and Voronoi's, in our DFT code", "nearest_atoms_of_the_replaced_atom_Å": {"Cd": [2.81, 2.82, 2.83, 2.83]}, "by_charge": {"+1": {"nearest_atoms_Å": {"Cd": [2.88, 2.93, 3.12, 3.12]}, "guest_off_its_site_Å": 0.08, "largest_move_of_a_host_atom_Å": 0.24, "the_cell's_moment_μB": 2, "moment_on_the_guest_μB": 1.02, "highest_filled_orbital": {"eV": -0.08, "percent_on_the_guest": 8}, "lowest_empty_orbital": {"eV": 0.65, "percent_on_the_guest": 42}}, "0": {"nearest_atoms_Å": {"Cd": [2.81, 2.81, 2.94, 2.94]}, "guest_off_its_site_Å": 0.02, "largest_move_of_a_host_atom_Å": 0.19, "the_cell's_moment_μB": 1, "moment_on_the_guest_μB": 0.46, "highest_filled_orbital": {"eV": 0.06, "percent_on_the_guest": 31}, "lowest_empty_orbital": {"eV": 0.89, "percent_on_the_guest": 38}}, "-1": {"no_atom_moved_in_this_functional": true, "nearest_atoms_Å": {"Cd": [2.77, 2.77, 2.78, 2.78]}, "guest_off_its_site_Å": 0.02, "largest_move_of_a_host_atom_Å": 0.06, "the_cell's_moment_μB": 0, "highest_filled_orbital": {"eV": 0.37, "percent_on_the_guest": 29}, "lowest_empty_orbital": {"eV": 2.61, "percent_on_the_guest": 1}}}}, "DD-RSH-CAM": {"moments_and_shares": "Hirshfeld's and Voronoi's, in our DFT code", "nearest_atoms_of_the_replaced_atom_Å": {"Cd": [2.81, 2.82, 2.83, 2.83]}, "by_charge": {"+1": {"nearest_atoms_Å": {"Cd": [2.89, 2.94, 3.12, 3.12]}, "guest_off_its_site_Å": 0.09, "largest_move_of_a_host_atom_Å": 0.24, "the_cell's_moment_μB": 2, "moment_on_the_guest_μB": 1.04, "highest_filled_orbital": {"eV": -0.09, "percent_on_the_guest": 8}, "lowest_empty_orbital": {"eV": 0.92, "percent_on_the_guest": 43}}, "0": {"nearest_atoms_Å": {"Cd": [2.81, 2.81, 2.94, 2.94]}, "guest_off_its_site_Å": 0.02, "largest_move_of_a_host_atom_Å": 0.2, "the_cell's_moment_μB": 1, "moment_on_the_guest_μB": 0.48, "highest_filled_orbital": {"eV": 0.11, "percent_on_the_guest": 33}, "lowest_empty_orbital": {"eV": 1.19, "percent_on_the_guest": 40}}, "-1": {"no_atom_moved_in_this_functional": true, "nearest_atoms_Å": {"Cd": [2.77, 2.77, 2.78, 2.78]}, "guest_off_its_site_Å": 0.02, "largest_move_of_a_host_atom_Å": 0.06, "the_cell's_moment_μB": 0, "highest_filled_orbital": {"eV": 0.42, "percent_on_the_guest": 31}, "lowest_empty_orbital": {"eV": 3.0, "percent_on_the_guest": 1}}}}}, "structure": {"host": {"relaxed_in": "r²SCAN+rVV10", "relaxed_by": "our DFT code", "cell": {"a": 6.517}, "sites": [["Cd", "4a", 0, 0, 0], ["Te", "4c", 0.25, 0.25, 0.25]], "starting_structure": "a measured one from the Crystallography Open Database"}, "defect_in_r²SCAN+rVV10": {"supercell_vectors_Å": [[9.775, 0.0, -9.775], [0.0, 9.775, -9.775], [9.775, 9.775, 0.0]], "the_16_nearest_atoms_from_the_guest_by_charge_Å": {"+1, not settled": [["Cd", -1.68, -1.56, -1.69], ["Cd", 1.71, -1.55, 1.73], ["Cd", -1.67, 1.75, 1.72], ["Cd", 1.71, 1.75, -1.68], ["Te", -3.24, -3.22, 0.0], ["Te", 3.25, -3.21, 0.01], ["Te", 0.0, -3.23, -3.25], ["Te", 0.01, -3.22, 3.26], ["Te", 3.27, 0.01, -3.25], ["Te", -3.25, 0.01, 3.27], ["Te", -3.25, 3.29, -0.02], ["Te", -0.02, 3.3, -3.26], ["Te", 0.04, 3.3, 3.27], ["Te", 3.28, 3.3, 0.03], ["Te", -3.29, 0.05, -3.3], ["Te", 3.32, 0.05, 3.32]], "0": [["Cd", -1.62, -1.57, -1.67], ["Cd", 1.66, -1.57, 1.63], ["Cd", -1.58, 1.84, 1.56], ["Cd", 1.63, 1.82, -1.64], ["Te", -3.22, 0.11, 3.21], ["Te", -3.26, -3.21, -0.03], ["Te", 0.02, -3.21, 3.25], ["Te", 3.24, 0.07, -3.24], ["Te", 3.29, -3.21, -0.02], ["Te", 0.01, -3.21, -3.3], ["Te", 3.28, 0.06, 3.25], ["Te", -3.25, 0.06, -3.28], ["Te", 0.04, 3.36, 3.26], ["Te", 3.29, 3.35, 0.01], ["Te", -3.27, 3.37, -0.05], ["Te", -0.02, 3.35, -3.3]], "-1": [["Cd", -1.59, -1.61, -1.6], ["Cd", -1.62, 1.6, 1.59], ["Cd", 1.6, -1.62, 1.59], ["Cd", 1.6, 1.6, -1.61], ["Te", -0.01, 3.24, 3.25], ["Te", 3.26, -0.03, 3.25], ["Te", -3.25, -0.03, -3.26], ["Te", -3.26, 3.25, -0.01], ["Te", 3.27, 3.25, -0.02], ["Te", 0.01, 3.25, -3.27], ["Te", -3.27, -0.01, 3.26], ["Te", -3.26, -3.28, -0.01], ["Te", 0.0, -3.28, 3.26], ["Te", 3.27, -0.01, -3.28], ["Te", 3.27, -3.28, 0.0], ["Te", -0.01, -3.28, -3.27]]}}}, "notes": {"on all the methods": ["Charges from +1 to −1 were calculated, in a supercell of 54 atoms whose images lie 13.8 Å apart. There, at one mean-value k-point, away from Γ, VASP relaxed 22 defect structures with PBEsol, and then, with r²SCAN+rVV10, the best at each charge that the defect held. A relaxation stops, often at its first step in the second functional, once it is predicted to gain under 4 meV more in the first or 8 meV in the second (16 after its first step), and that gain is counted. One that runs out of steps may have up to 50 meV left. The size correction (after Kumagai and Oba) uses a static permittivity of 10.4. Of the structures in PBEsol, 12 began from random distortions, at charges of +1, 0 and −1. Where PBEsol left other forms near the best there, the lowest few were relaxed in r²SCAN+rVV10 too. That stage found no clearly lower state that is counted.", "Only the nearest neighbours are listed, so longer bonds may be left out.", "Every value leaves out spin–orbit coupling, which in r²SCAN+rVV10 narrows the host's gap by 0.26 eV (22%).", "The host was relaxed with its symmetry kept. On a coarser k-mesh that both codes took, VASP's gap with the supercell's PAW files differs from our DFT code's in HSE06 by −0.092 eV (−5.8%), and in DD-RSH-CAM by −0.060 eV (−3.1%). The conduction-band bottom is set by our DFT code's gap, so depths below it from VASP's cells would change by as much against VASP's own.", "DD-RSH-CAM's share of exact exchange comes from the electronic permittivity in r²SCAN, and wasn't made self-consistent. Fitted to the screening in the random-phase approximation on r²SCAN's bands, its inverse range is 1.14 Å⁻¹.", "The search can still miss a lower structure. In 91 settled defects of a random sample, twelve further random starting structures at each charge that they held lowered the least energy at some Fermi level by over 0.1 eV in 11, in r²SCAN's first supercell. The median of those falls was 0.4 eV (17% of the gap), and the largest 1.9 eV. Counting unstable charges too, 27 of 424 states fell by over 0.1 eV. This record's values include no such further random structures.", "To scale any error here, 0.1 eV is 6.3% of this crystal's gap in HSE06. The tests and other runs of ours that the methods' notes cite mostly used earlier builds of the programs."], "on r²SCAN+rVV10": ["Aligned by the mean electrostatic potential, HSE06's valence-band top lies 0.25 eV below r²SCAN+rVV10's, and its conduction-band bottom 0.15 eV above r²SCAN+rVV10's, whose gap is 1.17 eV with the supercell's settings. Unless it is said below, a deep level stays put while those edges move, so its depth changes by that edge's shift.", "With r²SCAN+rVV10, VASP also relaxed the states that are stable or nearly so in a larger supercell, of 128 atoms whose images lie 18.4 Å apart, and corrected them likewise. That changed their energies by +0.13 eV at +1, +0.13 eV at 0, +0.08 eV at 0 with the hole trapped and −0.03 eV at −1. In that cell they and the perfect crystal were last relaxed with four k-points in place of one, which by itself changed their energies by up to 0.07 eV, except that a state with a trapped or a widely spread carrier kept one, and takes that change from a state without it. The results include those changes, while the structures and the relaxation that follows a capture are the first cell's. Any other charge takes the change of the nearest one that was repeated without a trapped carrier. Counting from the valence-band top, the first cell alone gave (+1/0) unsettled at 0.20 eV; (0/−1) at 0.82 eV. A still larger cell might move (0/−1) by up to as much again, either way.", "The level (+1/0) isn't settled, since if the localised hole comes out too deep, it comes out too near the valence band. The crossing (+1/−1) doesn't depend on that, and lies 0.43 eV above the valence-band top. At the level (0/−1) the hole is localised on a single Bi (one with 4 Cd neighbours). Its energy is taken from the orbital that it empties, in the distorted cell with that orbital filled, since r²SCAN would spread it out, and moves with the valence-band top from r²SCAN to HSE06.", "At a charge of −1, it has 4 Cd at 2.78 Å, where Te had 4 Cd at 2.82 Å. At a charge of +1, with two unpaired electrons and 48% of the atoms' spin on one Bi, it has 4 Cd at 2.85 to 2.97 Å, where Te had 4 Cd at 2.82 Å. At a charge of 0 the defect has the localised hole. 47% of its orbital is on one Bi, with 18% in all on two Te and 7% on one Cd, up to 4.6 Å away. The Bi's 4 bonds to Cd, of 2.78 Å, lengthen by between 0.03 and 0.16 Å.", "The following capture's numbers are only for information, and aren't settled, since the carrier is loosely trapped, and in an earlier test in GaN such a one's emission came out 0.8 eV too low, or 23% of its gap. At a charge of 0 the defect can capture an electron from the conduction-band bottom, which frees 0.87 eV. The atoms then move, by 3.5 amu^½ Å in mass-weighted distance, and give 0.25 eV to phonons, so the emission peaks at 0.62 eV. Of that relaxation, 0.07 eV is the correction for the cell's size, mostly for the ions' polarisation beyond it. The motion and its forces are only those within the cell. By the forces that set off that motion, the phonons' mean energy is 15 meV, and so the Huang–Rhys factor is 16. That makes the band 0.15 eV wide at half its height in the cold, and 0.27 eV at 300 K. The two states' parabolas cross 0.39 eV up, which is the classical barrier to capture without light. Any error in HSE06's gap passes into these energies.", "The spin isn't settled, since in the first supercell, with no unpaired electrons the charge of +1 lies only about 0.02 eV higher than with two. Spin–orbit coupling is left out, and could move a level in the 6p shell of Bi by half an eV or more, though hardly one in its 6s shell.", "These numbers aren't settled, and are only for information. Counted from the valence-band top, the runs put the level (+1/0) at 0.16 eV.", "In GaN, two holes that spread as far over their neighbours as this one still came out about 0.2 eV too deep, or 6% of its gap, in the larger supercell. The charge 0 is stable by only 0.27 eV, which is within this method's error, so it may not be stable at all.", "The chemical potentials rest on energies at 0 K in r²SCAN+rVV10, by our DFT code, of the elements, the host and any competing phases, each relaxed within its symmetry and searched for lower magnetic states in small cells. Those phases were picked from lists of known and predicted crystals by earlier calculations and learned potentials' estimates, so one may have been missed. Unmeasured cells that seem to be only the host with a little of the guest weren't counted."], "on HSE06": ["Our DFT code then relaxed the perfect cell and five of the defect's structures in HSE06, on the same lattice but without dispersion forces. The perfect cell's atoms hardly moved. The valence-band top is the perfect cell's highest level, moved by HSE06's step from its k-point to the true top, and the gap of 1.6 eV is HSE06's by our DFT code.", "At each structure's end our DFT code searched for a lower electronic state, with the net spin free. The atoms were held in that search, so it can miss a state that is lower only once they have moved. For the states that count it found none more than 0.03 eV lower.", "With r²SCAN+rVV10, VASP also relaxed the states that are stable or nearly so in a larger supercell, of 128 atoms whose images lie 18.4 Å apart, and corrected them likewise. That changed their energies by +0.13 eV at +1, +0.08 eV at 0 and −0.03 eV at −1. In that cell they and the perfect crystal were last relaxed with four k-points in place of one, which by itself changed their energies by up to 0.07 eV, except that a state with a trapped or a widely spread carrier kept one, and takes that change from a state without it. HSE06 wasn't run in that cell, and its energies at those charges are given the same changes. A still larger cell might move a level by up to as much again, either way. Any other charge takes the change of the nearest one that was repeated without a trapped carrier. Where its own hole is spread and not trapped, that state takes the change of the one without it.", "As the Fermi level rises through the gap, the defect's charge goes from +1 to 0, then −1. (+1/0) lies 0.14 eV above the valence-band top and 1.44 eV below the conduction-band bottom. (0/−1) lies 0.60 eV above the valence-band top and 0.98 eV below the conduction-band bottom.", "Counting from the valence-band top, the study from r²SCAN+rVV10's energies, in the same gap, has (+1/0) unsettled at 0.16 eV; (0/−1) at 0.70 eV. That study's energy at a charge of 0 isn't plain r²SCAN's, whose self-interaction tends to spread a carrier. The trapped hole's energy is taken from its orbital, as calculated in the same structure without that carrier.", "At a charge of −1, it has 4 Cd at 2.78 Å, where Te had 4 Cd at 2.82 Å. At a charge of 0, with one unpaired electron and 46% of the atoms' spin on one Bi, it has 4 Cd at 2.81 to 2.94 Å, where Te had 4 Cd at 2.82 Å. At a charge of +1, with two unpaired electrons and 51% of the atoms' spin on one Bi, it has 4 Cd at 2.88 to 3.12 Å, where Te had 4 Cd at 2.82 Å.", "The defect's own relaxation in HSE06 gained 0.06 eV at +1, 0.02 eV at 0 and 0.00 eV at −1. With self-interaction taken out, the study in r²SCAN traps a hole 0.70 eV from the valence-band top, at a charge of 0. Methods can differ by half an eV or more on such a carrier, even on one structure.", "At a charge of 0 the defect can capture an electron from the conduction-band bottom, which frees 0.98 eV. The atoms then move, by 4.6 amu^½ Å in mass-weighted distance, and give 0.32 eV to phonons, so the emission peaks at 0.66 eV. Of that relaxation, 0.07 eV is the correction for the cell's size, mostly for the ions' polarisation beyond it. The motion and its forces are only those within the cell. By the forces that set off that motion, the phonons' mean energy is 15 meV, and so the Huang–Rhys factor is 22. That makes the band 0.16 eV wide at half its height in the cold, and 0.31 eV at 300 K. The two states' parabolas cross 0.33 eV up, which is the classical barrier to capture without light. Any error in HSE06's gap passes into these energies. Stiff modes rule the phonons' mean energy, so the Huang–Rhys factor is a lower bound. This hybrid's light, as it's calculated here, wasn't checked against measurement. This capture's relaxation rests on one k-point in the first supercell, and has no usable check on more. ", "Spin–orbit coupling is left out, and could move a level in the 6p shell of Bi by half an eV or more, though hardly one in its 6s shell."], "on DD-RSH-CAM": ["Our DFT code then relaxed the perfect cell and five of the defect's structures in DD-RSH-CAM, on the same lattice but without dispersion forces. The perfect cell's atoms hardly moved. The valence-band top is the perfect cell's highest level, moved by DD-RSH-CAM's step from its k-point to the true top, and the gap of 2.0 eV is DD-RSH-CAM's by our DFT code. DD-RSH-CAM's share of exact exchange falls from 100% at short range to 13% at long range, which is the inverse of the crystal's electronic permittivity, and is half way between at 0.4 Å.", "At each structure's end our DFT code searched for a lower electronic state, with the net spin free. The atoms were held in that search, so it can miss a state that is lower only once they have moved. For the states that count it found none more than 0.03 eV lower.", "With r²SCAN+rVV10, VASP also relaxed the states that are stable or nearly so in a larger supercell, of 128 atoms whose images lie 18.4 Å apart, and corrected them likewise. That changed their energies by +0.13 eV at +1, +0.08 eV at 0 and −0.03 eV at −1. In that cell they and the perfect crystal were last relaxed with four k-points in place of one, which by itself changed their energies by up to 0.07 eV, except that a state with a trapped or a widely spread carrier kept one, and takes that change from a state without it. DD-RSH-CAM wasn't run in that cell, and its energies at those charges are given the same changes. A still larger cell might move a level by up to as much again, either way. Any other charge takes the change of the nearest one that was repeated without a trapped carrier. Where its own hole is spread and not trapped, that state takes the change of the one without it.", "As the Fermi level rises through the gap, the defect's charge goes from +1 to 0, then −1. (+1/0) lies 0.31 eV above the valence-band top and 1.66 eV below the conduction-band bottom. (0/−1) lies 0.78 eV above the valence-band top and 1.18 eV below the conduction-band bottom.", "Counting from the valence-band top, the study from r²SCAN+rVV10's energies, in HSE06's gap of 1.6 eV, has (+1/0) unsettled at 0.16 eV; (0/−1) at 0.70 eV. That puts (0/−1) 0.87 eV below HSE06's conduction-band bottom. That study's energy at a charge of 0 isn't plain r²SCAN's, whose self-interaction tends to spread a carrier. The trapped hole's energy is taken from its orbital, as calculated in the same structure without that carrier.", "At a charge of −1, it has 4 Cd at 2.78 Å, where Te had 4 Cd at 2.82 Å. At a charge of 0, with one unpaired electron and 47% of the atoms' spin on one Bi, it has 4 Cd at 2.81 to 2.94 Å, where Te had 4 Cd at 2.82 Å. At a charge of +1, with two unpaired electrons and 52% of the atoms' spin on one Bi, it has 4 Cd at 2.89 to 3.12 Å, where Te had 4 Cd at 2.82 Å.", "The defect's own relaxation in DD-RSH-CAM gained 0.07 eV at +1, 0.02 eV at 0 and 0.00 eV at −1. With self-interaction taken out, the study in r²SCAN traps a hole 0.70 eV from the valence-band top, at a charge of 0. Methods can differ by half an eV or more on such a carrier, even on one structure.", "At a charge of 0 the defect can capture an electron from the conduction-band bottom, which frees 1.18 eV. The atoms then move, by 4.7 amu^½ Å in mass-weighted distance, and give 0.34 eV to phonons, so the emission peaks at 0.84 eV. Of that relaxation, 0.08 eV is the correction for the cell's size, mostly for the ions' polarisation beyond it. The motion and its forces are only those within the cell. By the forces that set off that motion, the phonons' mean energy is 15 meV, and so the Huang–Rhys factor is 23. That makes the band 0.17 eV wide at half its height in the cold, and 0.32 eV at 300 K. The two states' parabolas cross 0.52 eV up, which is the classical barrier to capture without light. Any error in DD-RSH-CAM's gap passes into these energies. Stiff modes rule the phonons' mean energy, so the Huang–Rhys factor is a lower bound. This hybrid's light, as it's calculated here, wasn't checked against measurement. This capture's relaxation rests on one k-point in the first supercell, and has no usable check on more. ", "Spin–orbit coupling is left out, and could move a level in the 6p shell of Bi by half an eV or more, though hardly one in its 6s shell."]}, "run_times": ["HSE06 single point, with a search for lower states, in our DFT code, 2 runs (54 atoms): 199 to 442 s each on 8 vCPUs (AMD EPYC, Intel Xeon).", "HSE06 relaxation, with a search for lower states, in our DFT code, 6 runs (54 atoms): 151 to 1,330 s each on 8 vCPUs (AMD EPYC, Intel Xeon).", "HSE06 band edges of the host in our DFT code (2 atoms): 4 s on 16 vCPUs (AMD EPYC).", "DD-RSH-CAM single point, with a search for lower states, in our DFT code, 2 runs (54 atoms): 194 to 529 s each on 8 vCPUs (AMD EPYC).", "DD-RSH-CAM relaxation, with a search for lower states, in our DFT code, 6 runs (54 atoms): 184 to 1,399 s each on 8 vCPUs (AMD EPYC, Intel Xeon).", "DD-RSH-CAM band edges of the host in our DFT code (2 atoms): 7 s on 16 vCPUs (AMD EPYC).", "HSE06 single point of a reference in our DFT code, 2 runs (2 to 3 atoms): 16 to 22 s each on 8 vCPUs (AMD EPYC).", "r²SCAN+rVV10 single point, with a search for lower states, in our DFT code, 4 runs (54 atoms): 55 to 180 s each on 8 vCPUs (AMD EPYC).", "r²SCAN+rVV10 single point of a reference in our DFT code, 2 runs (2 to 3 atoms): 4 to 12 s each on 8 vCPUs (AMD EPYC)."]}